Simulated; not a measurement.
{"formula": "ZrO2", "space_group": "P2_1/c", "property": "relaxed structure and ground state", "method": {"name": "PBE+D3", "program": "dft", "in_general": "The crystal is relaxed with density functional theory in a plane-wave PAW code, using PBE+D3, with spin. That is PBE, a GGA functional, with the D3(BJ) correction for dispersion forces. DFT starts from a learned potential's guess (PET-MAD or PET-OMat) where that lies near the starting structure, and from the starting structure too where the guess goes far. A few collinear magnetic orders are tried wherever a moment survives, and the relaxation keeps the starting symmetry unless such an order lowers it. All this is at 0 K, for perfectly ordered crystals, without zero-point energy, spin–orbit coupling or a Hubbard U."}, "values": {"volume_Å3_per_atom": 11.79, "density_g_per_cm3": 5.79, "formation_energy_eV_per_atom": -3.484, "band_gap_eV": 3.64, "least_direct_gap_eV": 3.69, "magnetic_order": "none"}, "structure": {"cell": {"a": 5.148, "b": 5.233, "c": 5.322, "beta": 99.45}, "sites": [["Zr", "4e", 0.2233, 0.0429, 0.2903], ["O", "4e", 0.0517, 0.7422, 0.5212], ["O", "4e", 0.43, 0.164, 0.6587]], "relaxed_in": "PBE+D3", "starting_structure": "a measured one from the Crystallography Open Database", "before_relaxation": {"space_group": "P2_1/c", "cell": {"a": 5.148, "b": 5.21, "c": 5.316, "beta": 99.21}, "sites": [["Zr", "4e", 0.2247, 0.0399, 0.2909], ["O", "4e", 0.051, 0.7401, 0.522], ["O", "4e", 0.432, 0.171, 0.658]]}}, "measured": ["Measured at 298 K: a = 5.148 Å, b = 5.210 Å, c = 5.316 Å and β = 99.21° (Suzuki-Muresan et al., Journal of Applied Crystallography, 2010; COD 2300296). The relaxed volume is 0.5% larger. In the measured cell, the relaxed fractional coordinates put every atom within 0.04 Å of its measured place."], "notes_on_the_results": {"notes": ["Relaxed ZrO₂: space group P2_1/c, 12 atoms in the primitive cell, 11.79 Å³ per atom, 5.79 g/cm³", "Neighbours: Zr has 7 O at 2.05 to 2.26 Å. O1 has 4 Zr at 2.15 to 2.26 Å. O2 has 3 Zr (1 at 2.05, 1 at 2.07 and 1 at 2.17 Å). The shortest Zr–Zr distance is 3.35 Å.", "Formation energy: −3.484 eV per atom, from hcp Zr (space group P6_3/mmc) and O₂ molecules.", "Magnetism: no moments survive from a start with parallel spins.", "Band gap (PBE+D3): 3.64 eV, indirect, from Γ to the zone-boundary point k = (0.5, 0, 0). The least direct gap is 3.69 eV, at a point near k = (0.45, 0, 0.13). Here k is in the reciprocal axes of the conventional cell."]}, "run_times": {"this_calculation": ["PBE+D3 single point, 2 runs (12 atoms): 7 s (280 k-points) and 12 s (72 k-points, spin-polarised) on 4 vCPUs.", "PBE+D3 relaxation (12 atoms, 72 k-points, 8 steps): 32 s on 4 vCPUs (Intel Xeon).", "PBE+D3 single point with band energies, 3 runs (12 atoms, 72 k-points): from 6 s (bands at 31 k-points) to 17 s (bands at 148 k-points) on 4 vCPUs (Intel Xeon), summing to 29 s.", "s-dftd3, D3 dispersion energies at several volumes (12 atoms): 1 s on 4 vCPUs (AMD EPYC).", "Together these used 5.4 vCPU-minutes."]}}